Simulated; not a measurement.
{"formula": "BaLu2O4", "space_group": "Cmcm", "property": "refractive index and optical absorption", "method": {"name": "r²SCAN by independent particles, moved to HSE06's gap, without excitons, local fields, phonons or spin–orbit coupling", "program": "dft", "known_error": "In our tests on 54 crystals with direct gaps over 1.2 eV, it missed the refractive index measured below the gap by 3% on average, while Abbe numbers were about a quarter too high, and absorption near the edge was often only half the measured."}, "notes": ["r²SCAN puts lutetium's filled 4f level too high, so it may form the valence top here or mix into it, where a real crystal's doesn't.", "Coordinates of k are in the reciprocal axes of the conventional cell.", "The remaining notes are on the crystal's structure and ground state.", "The gap in r²SCAN is typically 20 to 30% too narrow, by our tests."], "caution": "The crystal's structure or ground state is in some doubt; see the notes after the results.", "structure": {"cell": {"a": 3.36, "b": 11.074, "c": 11.287}, "sites": [["Ba", "4c", 0, 0.1125, 0.25], ["Lu", "8f", 0, 0.3654, 0.0703], ["O", "4a", 0, 0, 0], ["O", "4c", 0, 0.4332, 0.25], ["O", "8f", 0, 0.2603, 0.601]], "relaxed_in": "r²SCAN", "starting_structure": "a calculated one from the Materials Project"}, "values": {"refractive_index_at_long_wavelengths": 1.97, "electronic_permittivity": 3.89, "refractive_index_at_589_nm": 2.0, "refractive_index_at_589_nm_by_polarisation": {"along a": 2.03, "along b": 2.01, "along c": 1.97}, "birefringence_at_long_wavelengths": 0.048, "birefringence_at_589_nm": 0.054, "abbe_number": 44, "onset_of_direct_absorption_at_1_per_μm_eV": 5.08, "onset_above_band_gap_eV": 0.71, "onset_of_direct_absorption_at_10_per_μm_eV": 6.03, "direct_absorption_at_589_nm_per_μm": 0, "efficiency_of_an_ideal_solar_cell_0.5_μm_thick_by_direct_absorption_percent": 0.0}, "ground_state": {"method": "r²SCAN", "program": "dft", "energy_above_hull_meV_per_atom": 45, "magnetic_order": "none"}, "notes_on_the_results": {"notes": ["Every transition is moved up by 1.17 eV, which makes the least direct gap 4.43 eV, as in HSE06. The band gap in HSE06 is 4.38 eV, and without phonons nothing is absorbed between the two.", "The transition across r²SCAN's least direct gap, at the zone-boundary point k = (0, 1, 0), is forbidden or nearly so: its Kane energy 2|p|²/m is under 0.01 eV. The first transition at that point whose mean Kane energy is 1 eV or more lies 1.70 eV higher.", "Direct absorption that is under 1 per μm, but can still matter in a thick piece, begins at the least direct gap of 4.43 eV.", "Some polarisation reaches 1 per μm at 4.91 eV, and at 5.28 eV all of them do, a spread of 0.38 eV. By axis, it is first reached at 4.91 eV along a, 5.07 eV along b and 5.28 eV along c.", "Up to 11 eV, the mean ε₂, smoothed, has a peak of 5.4 at 9.3 eV.", "The onsets share the error of HSE06's gap. In our tests on crystals other than halides to which it gave 4 to 6 eV, HSE06 missed 14 measured band gaps by 0.4 eV on average, nearly always too narrow, and 28 edges of absorption by as much, either way.", "The remaining notes are on the crystal's structure and ground state.", "The crystal lies 45 meV per atom above another structure of this formula, one from the Materials Project in space group Pnma."]}, "run_times": {"this_property": ["HSE06 single point with band energies (14 atoms, 24 k-points, bands at 5 k-points): 53 s on 16 vCPUs (Intel Xeon).", "r²SCAN single point with independent-particle optics, 2 runs (14 atoms, 80 k-points): 28 s (1 k-point for the optics, 53 empty bands) and 13 min (75 empty bands) on 4 vCPUs (AMD EPYC).", "Together these used 68 vCPU-minutes."]}}